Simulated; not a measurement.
{"formula": "LaP2", "space_group": "Cc", "property": "relaxed structure and formation energy", "method": {"name": "r²SCAN", "program": "dft", "known_error": "On compounds other than oxides and halides in our tests, it missed measured formation enthalpies by 0.06 eV per atom and volumes by 1.6% on average. Its competing phases and elements may have used one too. Put on one zero, their energies agreed within 0.13 meV per atom in nine of ten, but about one magnetic run in fifty ended in another state."}, "notes": ["A learned potential took the relaxation's first steps, and DFT finished it. No distortion of lower symmetry was looked for, except any that an order of spins or orbitals brings, so the crystal may be unstable against one.", "The hull is built from a list of measured and predicted phases of these elements, in the same method. Most of those were relaxed by a learned potential and then loosely by DFT, which in a few left the potential's cell as it was.", "A label such as La1 counts that element's sites, in the structure's order.", "The formation energy is relative to double hcp La and black P (measured enthalpies usually start from red P or else from white P, which lies higher)."], "structure": {"cell": {"a": 12.598, "b": 14.034, "c": 8.881, "beta": 134.65}, "sites": [["La", "4a", 0, 0.0376, 0], ["La", "4a", 0.1036, 0.4572, 0.9107], ["La", "4a", 0.1766, 0.2279, 0.7529], ["La", "4a", 0.3802, 0.1919, 0.5569], ["P", "4a", 0.0639, 0.1332, 0.3556], ["P", "4a", 0.2046, 0.3794, 0.3185], ["P", "4a", 0.294, 0.1289, 0.1459], ["P", "4a", 0.3135, 0.0346, 0.9538], ["P", "4a", 0.3213, 0.3722, 0.6552], ["P", "4a", 0.3954, 0.3691, 0.105], ["P", "4a", 0.4619, 0.2443, 0.3068], ["P", "4a", 0.4652, 0.1152, 0.9607]], "relaxed_in": "r²SCAN", "before_relaxation": {"source": "a measured one from the Crystallography Open Database", "space_group": "Cc", "cell": {"a": 12.505, "b": 13.942, "c": 8.827, "beta": 134.74}, "sites": [["La", "4a", 0, 0.0385, 0], ["La", "4a", 0.1032, 0.4569, 0.9103], ["La", "4a", 0.1761, 0.2272, 0.7528], ["La", "4a", 0.3806, 0.1918, 0.5589], ["P", "4a", 0.0668, 0.1332, 0.3604], ["P", "4a", 0.206, 0.3777, 0.3195], ["P", "4a", 0.2947, 0.129, 0.1496], ["P", "4a", 0.314, 0.0323, 0.9566], ["P", "4a", 0.3224, 0.3721, 0.66], ["P", "4a", 0.3964, 0.3695, 0.1036], ["P", "4a", 0.4654, 0.2448, 0.3121], ["P", "4a", 0.468, 0.1142, 0.9647]]}}, "values": {"formation_energy_eV_per_atom": -1.275, "energy_above_hull_meV_per_atom": 0, "cohesive_energy_eV_per_atom": 4.84, "band_gap_eV": 0.73, "gap_is_direct": false, "least_direct_gap_eV": 1.0, "density_g_per_cm3": 4.78, "volume_Å3_per_atom": 23.27, "magnetic_order": "none", "dimensions_of_bonding": 3, "is_polar": true, "nearest_neighbours_Å": {"P–P": 2.18, "La–P": 2.94}, "neighbours": {"La1": "9 P at 2.97 to 3.38 Å [1 more P at 3.60 Å]", "La2": "9 P at 3.00 to 3.20 Å and 3 La (1 at 3.87, 1 at 3.95 and 1 at 4.03 Å)", "La3": "10 P at 2.99 to 3.51 Å and 1 La at 3.87 Å [1 more P at 4.10 Å]", "La4": "9 P at 2.94 to 3.25 Å", "P1, P2, P6 and P8": "1 P at 2.18 to 2.22 Å and 5 La at 2.97 to 3.20 Å", "P3, P4, P5 and P7": "2 P at 2.18 to 2.30 Å (103 to 114° apart) and 4 La at 2.94 to 3.38 Å"}, "lowest_mixture_of_other_formulas": [{"formula": "LaP5", "space_group": "P2_1/m", "share_of_atoms": 0.5, "formation_energy_eV_per_atom": -0.693, "structure_is_from": "the Materials Project"}, {"formula": "LaP", "space_group": "Fm-3m", "share_of_atoms": 0.5, "formation_energy_eV_per_atom": -1.823, "structure_is_from": "the Materials Project"}], "energy_above_that_mixture_meV_per_atom": -17}, "measured": ["Measured at an unlisted temperature: a = 12.505 Å, b = 13.942 Å, c = 8.827 Å and β = 134.74° (Zeitschrift für anorganische und allgemeine Chemie 412, 193, 1975; COD 1540873). The relaxed volume is 2.2% larger. In the measured cell, the relaxed fractional coordinates put every atom within 0.04 Å of its measured place.", "Measured: density 4.86 g/cm³ (high-temperature LaAs2 type, single crystal).", "Measured: volume 22.77 Å³/atom (diffraction)."], "notes_on_the_results": {"notes": ["Through their 9 P, La1 and La4 each share faces with 5 La, edges with 6 La, and corners with 6 La. Through its 9 P, La2 shares faces with 5 La, edges with 5 La, and corners with 7 La. Through its 10 P, La3 shares faces with 7 La, edges with 5 La, and corners with 5 La.", "Another structure of this formula, one built by analogy with a form of PrP₂, in space group P2_1/c, lies 11 meV per atom above the crystal.", "The relaxed crystal is itself among the listed phases, one from the Materials Project, and the Materials Project or the COD lists a sample in its space group.", "No moments survive from a start with parallel spins.", "The band gap is indirect, from Γ to the zone-boundary point k = (0, 1, 0). The least direct gap lies at the zone-boundary point k = (0, 1, 0). Here k is in the reciprocal axes of the conventional cell.", "At its size, the gap in r²SCAN is typically 20 to 40% too narrow, by our tests, and can be under half the real one."]}, "run_times": {"relaxation_and_ground_state": ["The learned potential PET-MAD, first guess at the structure, which DFT may not use (24 atoms): 12 s on 4 vCPUs (AMD EPYC).", "r²SCAN single point (24 atoms, 16 k-points, spin-polarised): 30 s on 4 vCPUs (AMD EPYC).", "r²SCAN single point, 2 runs (24 atoms): 17 s (75 k-points) and 18 s (96 k-points) on 16 vCPUs (AMD EPYC).", "r²SCAN relaxation (24 atoms, 36 k-points, 6 steps): 26 s on 16 vCPUs (AMD EPYC).", "r²SCAN single point with band energies, 2 runs (24 atoms, 48 k-points): 18 s (bands at 11 k-points) and 57 s (bands at 84 k-points) on 16 vCPUs (AMD EPYC).", "Together these used 39 vCPU-minutes."]}}